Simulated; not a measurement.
{"series": "Capture at the (+3/+2) level of Ca_Hf in monoclinic HfO₂, alone and with a neighbouring defect", "what_changes": "the neighbour", "about": "These values are gathered from the members' own records, and the series may have further members that aren't given here. A pair of members is compared in the methods that have both. The methods disagree on it if two put it in opposite orders, each by more than any stated margin, and it's otherwise too close to tell if one is within that margin. Signs are counted likewise. A percentage is null where the mean size is within the margin. Agreement between methods doesn't show that they're right.", "quantities": [{"quantity": "the level above the valence band, in eV", "methods_and_checks": ["DFT, in supercells of 120 to 224 sites, with the screened hybrid HSE06, r²SCAN with 1/ε∞ of exact exchange (DD-r²SCAN), the middle-range hybrid HISS and plain r²SCAN. Each has its own band edges and its own curves, along the line between the two charges' minima. A small v is a vacancy. HSE06's levels passed their lab check, missing 55 measured ones, mostly in Si, Ge and GaN, by 0.13 eV on average (10% of the gap), while HISS's and r²SCAN's failed it. HSE06's differences within a host missed by 0.14 eV, nearly their own mean size, its only three in oxides were about 0.4 eV too shallow, and no gate oxide or silicon nitride was checked."], "members": [{"member": "Ca_Hf–N_O", "note": "It lies on site 2 of O's 2 kinds (3 Hf at a mean 2.08 Å in the crystal). Its own record has further notes. In Ca_Hf–N_O(+3), N has left its site. In Ca_Hf–N_O(+2), N has left its site.", "HSE06": 0.86, "DD-r²SCAN": 1.12, "HISS": 1.22, "r²SCAN": 0.15}, {"member": "Ca_Hf–S_O", "note": "It lies on site 2 of O's 2 kinds (3 Hf at a mean 2.08 Å in the crystal). +3 is never the stable charge. Its own record has further notes. In Ca_Hf–S_O(+3), S has left its site. In Ca_Hf–S_O(+2), S has left its site.", "HSE06": 0.94, "DD-r²SCAN": 1.38, "HISS": 1.38, "r²SCAN": 0.31}, {"member": "Ca_Hf–W_Hf", "note": "Its own record has further notes. It's outside the gap in r²SCAN.", "HSE06": 0.23, "DD-r²SCAN": 0.73, "HISS": 0.77, "r²SCAN": -0.31}], "agreement": {"margin": 0.03, "all methods": {"on_each_member's_sign": {"agree": 2, "disagree": 1}, "on_each_pair's_order": {"agree": 3, "disagree": 0}}, "DD-r²SCAN against HSE06": {"on_each_member's_sign": {"agree": 3, "disagree": 0}, "on_each_pair's_order": {"agree": 3, "disagree": 0}, "mean_difference": 0.4, "mean_absolute_difference_as_percent_of_the_mean_size": 59.1, "mean_absolute_difference_in_changes_between_members_as_percent_of_their_mean_size": 33.8}, "HISS against HSE06": {"on_each_member's_sign": {"agree": 3, "disagree": 0}, "on_each_pair's_order": {"agree": 3, "disagree": 0}, "mean_difference": 0.447, "mean_absolute_difference_as_percent_of_the_mean_size": 66.0, "mean_absolute_difference_in_changes_between_members_as_percent_of_their_mean_size": 25.4}, "r²SCAN against HSE06": {"on_each_member's_sign": {"agree": 2, "disagree": 1}, "on_each_pair's_order": {"agree": 3, "disagree": 0}, "mean_difference": -0.627, "mean_absolute_difference_as_percent_of_the_mean_size": 92.6, "mean_absolute_difference_in_changes_between_members_as_percent_of_their_mean_size": 23.9}}}, {"quantity": "the mean of the two charges' relaxation energies, in eV", "methods_and_checks": ["DFT, in supercells of 120 to 224 sites, with the screened hybrid HSE06, r²SCAN with 1/ε∞ of exact exchange (DD-r²SCAN), the middle-range hybrid HISS and plain r²SCAN. Each has its own band edges and its own curves, along the line between the two charges' minima. A small v is a vacancy. These missed their lab check: 20 in HSE06, mostly in GaN, were too large by 0.17 eV on average (53% of their mean), as an offset and not a factor, though changes within a host were good to 28%."], "members": [{"member": "Ca_Hf–N_O", "note": "It lies on site 2 of O's 2 kinds (3 Hf at a mean 2.08 Å in the crystal). Its own record has further notes. In Ca_Hf–N_O(+3), N has left its site. In Ca_Hf–N_O(+2), N has left its site.", "HSE06": 1.36, "DD-r²SCAN": 1.41, "HISS": 1.51, "r²SCAN": 1.11}, {"member": "Ca_Hf–S_O", "note": "It lies on site 2 of O's 2 kinds (3 Hf at a mean 2.08 Å in the crystal). +3 is never the stable charge. Its own record has further notes. In Ca_Hf–S_O(+3), S has left its site. In Ca_Hf–S_O(+2), S has left its site. r²SCAN's rests on an extended curve.", "HSE06": 1.2, "DD-r²SCAN": 1.28, "HISS": 1.34, "r²SCAN": 1.04}, {"member": "Ca_Hf–W_Hf", "note": "Its own record has further notes. HSE06's, DD-r²SCAN's, HISS's and r²SCAN's rest on an extended curve.", "HSE06": 1.13, "DD-r²SCAN": 1.29, "HISS": 1.44}]}, {"quantity": "the classical barrier to capturing an electron, in eV, where the level is in the gap and the curves give one under 2.5", "methods_and_checks": ["DFT, in supercells of 120 to 224 sites, with the screened hybrid HSE06, r²SCAN with 1/ε∞ of exact exchange (DD-r²SCAN), the middle-range hybrid HISS and plain r²SCAN. Each has its own band edges and its own curves, along the line between the two charges' minima. A small v is a vacancy. These missed their lab check: half of 16 in HSE06 were 0.12 to 2.3 eV where the measured activation energy is under 0.09, so a high one doesn't show that the real capture is slow."], "members": [{"member": "Ca_Hf–N_O", "note": "It lies on site 2 of O's 2 kinds (3 Hf at a mean 2.08 Å in the crystal). Its own record has further notes. In Ca_Hf–N_O(+3), N has left its site. In Ca_Hf–N_O(+2), N has left its site. HSE06's rests on an extended curve."}, {"member": "Ca_Hf–S_O", "note": "It lies on site 2 of O's 2 kinds (3 Hf at a mean 2.08 Å in the crystal). +3 is never the stable charge. Its own record has further notes. In Ca_Hf–S_O(+3), S has left its site. In Ca_Hf–S_O(+2), S has left its site. DD-r²SCAN's and HISS's rest on an extended curve."}, {"member": "Ca_Hf–W_Hf", "note": "Its own record has further notes. HSE06's is over 2.5."}]}, {"quantity": "the classical barrier to capturing a hole, in eV, where the level is in the gap and the curves give one under 2.5", "methods_and_checks": ["DFT, in supercells of 120 to 224 sites, with the screened hybrid HSE06, r²SCAN with 1/ε∞ of exact exchange (DD-r²SCAN), the middle-range hybrid HISS and plain r²SCAN. Each has its own band edges and its own curves, along the line between the two charges' minima. A small v is a vacancy. These missed their lab check: half of 16 in HSE06 were 0.12 to 2.3 eV where the measured activation energy is under 0.09, so a high one doesn't show that the real capture is slow."], "members": [{"member": "Ca_Hf–N_O", "note": "It lies on site 2 of O's 2 kinds (3 Hf at a mean 2.08 Å in the crystal). Its own record has further notes. In Ca_Hf–N_O(+3), N has left its site. In Ca_Hf–N_O(+2), N has left its site.", "HSE06": 0.04, "DD-r²SCAN": 0.01, "HISS": 0.01}, {"member": "Ca_Hf–S_O", "note": "It lies on site 2 of O's 2 kinds (3 Hf at a mean 2.08 Å in the crystal). +3 is never the stable charge. Its own record has further notes. In Ca_Hf–S_O(+3), S has left its site. In Ca_Hf–S_O(+2), S has left its site.", "HSE06": 0.0, "DD-r²SCAN": 0.02, "HISS": 0.01}, {"member": "Ca_Hf–W_Hf", "note": "Its own record has further notes. DD-r²SCAN's and HISS's rest on an extended curve.", "DD-r²SCAN": 0.05, "HISS": 0.07}]}]}